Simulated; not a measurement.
{"formula": "SrLaCuS3", "space_group": "Pnma", "property": "electric field gradients and quadrupole couplings", "method": {"name": "r²SCAN", "program": "dft", "known_error": "In our tests on 74 crystals, 83 quadrupole couplings of various elements lay typically 10% from the measured ones, and within 25% four times in five, though small ones can be far off."}, "notes": ["The gradients are for atoms at rest. Vzz is the tensor's principal value of largest size. A coupling is the size of eQVzz/h, for the isotope's tabulated quadrupole moment Q (Stone, IAEA, INDC(NDS)-0833, 2021). A site's number counts its element's sites in the structure's order.", "The remaining notes are on the crystal's structure and ground state.", "r²SCAN puts Cu's and Ag's filled d levels too high, so such a compound's gap is typically 0.6 to 1.1 eV too narrow, and can close."], "caution": "The crystal's structure or ground state is in some doubt; see the notes after the results.", "values": {"sites": {"Sr": {"Vzz_1e21_V_per_m2": -1.51, "asymmetry": 0.79, "isotope": "87Sr", "quadrupole_coupling_size_MHz": 11.1, "highest_NQR_line_MHz": 1.75}, "La": {"Vzz_1e21_V_per_m2": -4.3, "asymmetry": 0.13, "isotope": "139La", "quadrupole_coupling_size_MHz": 21.4, "highest_NQR_line_MHz": 4.58}, "Cu": {"Vzz_1e21_V_per_m2": 2.33, "asymmetry": 0.13, "Vzz_axis": "at 78° to its shortest bond (to S)", "isotope": "63Cu", "quadrupole_coupling_size_MHz": 12.4, "highest_NQR_line_MHz": 6.22}, "S1": {"Vzz_1e21_V_per_m2": 2.93, "asymmetry": 0.02, "isotope": "33S", "quadrupole_coupling_size_MHz": 4.92, "highest_NQR_line_MHz": 2.46}, "S2": {"Vzz_1e21_V_per_m2": 6.3, "asymmetry": 0.35, "isotope": "33S", "quadrupole_coupling_size_MHz": 10.6, "highest_NQR_line_MHz": 5.39}, "S3": {"Vzz_1e21_V_per_m2": 2.91, "asymmetry": 0.35, "isotope": "33S", "quadrupole_coupling_size_MHz": 4.88, "highest_NQR_line_MHz": 2.49}}}, "structure": {"cell": {"a": 11.231, "b": 4.118, "c": 11.628}, "sites": [["Sr", "4c", 0.1804, 0.25, 0.0088], ["La", "4c", 0.0114, 0.25, 0.6826], ["Cu", "4c", 0.2549, 0.25, 0.2893], ["S", "4c", 0.1173, 0.25, 0.4415], ["S", "4c", 0.2768, 0.25, 0.6967], ["S", "4c", 0.4476, 0.25, 0.3592]], "relaxed_in": "r²SCAN", "starting_structure": "a calculated one from the Materials Project"}, "ground_state": {"method": "r²SCAN", "program": "dft", "energy_above_hull_meV_per_atom": 0, "magnetic_order": "none"}, "notes_on_the_results": {"notes": ["Among the atoms of Cu, Vzz lies along 2 different directions.", "By Löwdin's projections, Cu's d orbitals hold 9.77 electrons, and dxy + dx²−y² − (dxz + dyz)/2 − dz² is +0.01, with z along the axis of Vzz. These counts move charge from anions to cations, so they compare only between sites with like neighbours, and to about 0.03 electron. A positive imbalance makes Vzz more positive, but uneven p orbitals, which aren't counted, often outweigh it.", "The remaining notes are on the crystal's structure and ground state.", "Learned potentials relaxed some other structures of this formula and put them higher, and DFT didn't calculate them, so one may still be lower."]}, "run_times": {"this_property": ["r²SCAN single point with electric field gradients (24 atoms, 84 k-points): 14 s on 16 vCPUs (AMD EPYC).", "r²SCAN single point (24 atoms, 84 k-points): 15 s on 16 vCPUs (AMD EPYC).", "Together these used 7.7 vCPU-minutes."]}}